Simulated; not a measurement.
{"formula": "Li2HPO3·H2O", "space_group": "P2_1/c", "property": "point defect", "of": {"defect": "Ca on Li's site", "site": ["Li", "4e", 0.1887, 0.6796, 0.6114]}, "method": {"name": "r²SCAN+rVV10 supercell at one k-point, searched from several starting structures in PBEsol, relaxed in VASP, given its energies by single points in our DFT code, corrected for its size, and set against HSE06's band edges", "program": "VASP 6.6.1 for the supercells' structures, with our DFT code for their energies, our DFT code for the band edges and the permittivity, and pydefect 0.10.1 for the correction", "known_error": "Twenty donors' levels were 0.15 eV from measured ones on average, but the seven deeper than 0.1 eV were 0.4 off and the worst 1.4; formation energies were 0.5 eV off for Schottky and Frenkel pairs, nearly all in halides, and a like calculation of neutral oxygen vacancies was 0.8 eV off. All those tests but the oxygen vacancies' had VASP's energies for the supercells, and not our DFT code's. The cells weren't relaxed again in our DFT code, which would usually change the energies only slightly."}, "notes": ["Charges from +1 to −1 were calculated, in a supercell of 160 atoms whose images lie 10.0 Å apart. There, at one mean-value k-point, away from Γ, VASP relaxed 14 defect structures with PBEsol, and then, with r²SCAN+rVV10, the best at each charge that the defect held. A relaxation stops, often at its first step in the second functional, once it is predicted to gain under 4 meV more in the first or 8 meV in the second, and that gain is counted. One that runs out of steps may have up to 50 meV left. The size correction (after Kumagai and Oba) uses a static permittivity of 4.0 to 5.9 by axis. Of three sites it is on the one that is lowest at a charge of +1, by 0.06 and 0.14 eV in PBEsol. Its other charges were started only there, and on another site its levels may differ. Of the four sites that Li has, only three were calculated.", "This Ca has its usual valence at a charge of +1, so at −1 the last electrons may be trapped on the host's atoms beside it. Only the nearest neighbours are listed, so longer bonds may be left out. HSE06 often makes so wide a gap too narrow, by a few tenths of an eV or, in the widest, by over 2 eV, so levels may lie further from one edge or both than is given, and one just inside the true gap may be missed. The edges' error also passes into the formation energies of charged states, and of those with a shallow or localised carrier.", "The remaining notes are on the crystal's structure and ground state.", "The gap in r²SCAN+rVV10 is typically 20 to 30% too narrow, by our tests."], "caution": "Some of these results are doubtful; see the notes after them.", "structure": {"cell": {"a": 4.985, "b": 8.975, "c": 16.646, "beta": 93.41}, "sites": [["Li", "4e", 0.1771, 0.1478, 0.0468], ["Li", "4e", 0.1887, 0.6796, 0.6114], ["Li", "4e", 0.3047, 0.6686, 0.9461], ["Li", "4e", 0.3069, 0.1569, 0.4399], ["H", "4e", 0.0755, 0.7358, 0.2511], ["H", "4e", 0.2271, 0.0111, 0.8078], ["H", "4e", 0.2271, 0.0632, 0.288], ["H", "4e", 0.3062, 0.0225, 0.6818], ["H", "4e", 0.2884, 0.0802, 0.1984], ["H", "4e", 0.3886, 0.7341, 0.2426], ["P", "4e", 0.2002, 0.0113, 0.602], ["P", "4e", 0.3023, 0.0019, 0.8905], ["O", "4e", 0.1054, 0.5066, 0.8952], ["O", "4e", 0.18, 0.6394, 0.4222], ["O", "4e", 0.185, 0.1425, 0.9276], ["O", "4e", 0.2238, 0.7112, 0.7281], ["O", "4e", 0.2623, 0.1378, 0.2473], ["O", "4e", 0.3021, 0.1481, 0.5581], ["O", "4e", 0.3106, 0.6331, 0.0671], ["O", "4e", 0.3907, 0.0002, 0.1028]], "relaxed_in": "r²SCAN+rVV10", "starting_structure": "a calculated one from the Materials Project"}, "values": {"host_band_gap_eV": 7.91, "stable_charges": [1, -1], "transition_levels": [{"charges": "+1/-1", "above_valence_band_eV": 5.52, "below_conduction_band_eV": 2.39}], "formation_energy_with_fermi_level_at_valence_band_top_eV": {"+1": -2.15, "0": 4.28, "-1": 8.89}, "formation_energy_with_fermi_level_in_mid_gap_eV": 1.8, "growth_for_these_energies": {"chemical_potentials_from_elements_at_0_K_eV": {"Ca": -5.12, "Li": -2.54}, "in_equilibrium_with": ["the phases into which the crystal would decompose, in its place", "solid LiH₂PO₄ from the Materials Project", "solid CaHPO₄ from the Materials Project"]}}, "ground_state": {"method": "r²SCAN+rVV10", "program": "our DFT code", "energy_above_hull_meV_per_atom": 18, "magnetic_order": "none"}, "notes_on_the_results": {"notes": ["Aligned by the mean electrostatic potential, HSE06's valence-band top lies 0.72 eV below r²SCAN+rVV10's, and its conduction-band bottom 0.39 eV above r²SCAN+rVV10's, whose gap is 6.81 eV with the supercell's settings. Unless it is said below, a deep level stays put while those edges move, so its depth changes by that edge's shift.", "The formation energies and levels are from single points in our DFT code with r²SCAN+rVV10, at the same k-point, on the structures that VASP relaxed: the perfect cell's and the defect's at charges of +1, 0 and −1. The elements' energies are our DFT code's too, as the chemical potentials are. The structures, the spins and the orbitals that decide which states count are VASP's. So are r²SCAN's own gap and band edges above.", "The level (+1/−1) takes more than one electron at once (negative U), and there the charge 0 lies 0.91 eV higher.", "At a charge of +1, it has 5 O at 2.23 to 2.53 Å and 1 H at 2.59 Å, where Li had 4 O at 1.91 to 1.96 Å, and lies 1.1 Å off the site, and one H atom has moved 1.7 Å away from the defect's site. At a charge of −1, it has 1 H at 2.25 Å, 4 O at 2.32 to 2.72 Å and 1 P at 2.72 Å, where Li had 4 O at 1.91 to 1.96 Å, and lies 1.2 Å off the site, and 2 H atoms have moved 1.8 to 2.2 Å off their sites.", "By these energies the crystal can't form from H₂ and O₂ at 1000 K and 1 bar (−0.71 eV for H and −1.10 eV for O), so, of the growths that its competing phases allow, the one that needs the least of those gases is taken, whether or not it is the best. These energies put the crystal 17 meV per atom above its competing phases of other formulas, which is within the functional's error, so it is taken as level with them, which narrows the chemical potentials' range or fixes them.", "With the Fermi level less than 2.15 eV above the valence-band top its energy is below zero, so it would form until it had pushed the Fermi level back. The supercell's shape and volume were held, and the strain around this Ca reaches its images, so the formation energies may be too high or too low."]}, "run_times": {"this_property": ["Our DFT code, r²SCAN single point, 2 runs (80 atoms): 9 s (16 k-points) and 26 s (60 k-points) on 16 vCPUs (AMD EPYC).", "Our DFT code, r²SCAN single point with band energies, 3 runs (80 atoms): from 11 s (16 k-points, bands at 5 k-points) to 33 s (16 k-points, bands at 44 k-points) on 16 vCPUs (AMD EPYC), summing to 57 s.", "Our DFT code, HSE06 single point with band energies (80 atoms, 8 k-points, bands at 2 k-points): 3.5 min on 32 vCPUs (AMD EPYC).", "Our DFT code, r²SCAN DFPT Γ-point phonons, permittivity and Born charges with their ground state (80 atoms, 16 k-points, further k-points of its own for the field's response): 4.7 min on 16 vCPUs (AMD EPYC).", "pydefect, finite-size charge corrections, 16 runs: 2 to 4 s each on 4 vCPUs, summing to 53 s.", "Our DFT code, r²SCAN+rVV10 single point, 4 runs (160 atoms, 1 k-point): from 2.1 min (charged cell) to 3.5 min (spin-polarised) on 4 vCPUs (Intel Xeon), summing to 12 min.", "Our DFT code, r²SCAN+rVV10 single point with band energies (80 atoms, 30 k-points, bands at 4 k-points): 52 s on 4 vCPUs (Intel Xeon).", "Its runs, timed or not, include those on the perfect crystal, and any on an element, but not those behind its hull of competing phases."]}}